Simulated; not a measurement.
{"formula": "InV2O6", "space_group": "P-1", "property": "surface energy and band edges", "of": {"face": "(1 1 0)", "termination": "2 O, with 2 O at 0.29 Å and V2O at 0.79 Å beneath it as cut"}, "method": {"name": "r²SCAN+U (U = 1 eV on V) on a slab, with HSE06 for the band edges that are marked so", "program": "dft", "known_error": "Magnets with a gap are untested, and on ten faces of other crystals ionisation energies were on average 0.8 eV too low in r²SCAN and 0.4 eV off in HSE06, and up to 1.7 and 1.1 too low. No slab in those tests had a U."}, "notes": ["The slab was started in the crystal's magnetic order, and no other was tried at the face.", "The band edges are the crystal's own, and leave out the face's states in the gap.", "The moments are sizes, for each element's outermost atoms, however deep those lie. Each is within a sphere whose radius is about 0.4 of its atom's shortest bond, so a change in that bond at the face changes the value by that alone.", "The cut breaks 6.2 In–O (2.13 to 2.17 Å) and 6.2 V–O (2.08 to 2.10 Å) bonds per nm², for the two new faces together.", "In the slab's middle, the orbitals that have a U started from the crystal's own filling. Near its faces they went on from a thinner slab's, which had started from that too. The free atoms were slightly shaken. The outer ions' other fillings weren't searched, and one may lie lower.", "The slab is bare and stoichiometric. A learned potential (PET-OMat) chose its cut and starting positions, from which r²SCAN+U relaxed it, with its middle held. A reconstruction may have been missed.", "The remaining notes are on the crystal's structure and ground state.", "r²SCAN+U can choose the wrong magnetic order, or give one to a crystal that really has none.", "A U can give moments to a compound with one d electron that really has none, as it does the metal SrVO₃, and VO₂, whose ions really pair.", "With a U, an order of the d orbitals can distort a crystal far more than it really does."], "caution": "Some of these results are doubtful; see the notes after them.", "values": {"surface_energy_J_per_m2": 0.7, "ionisation_energy_eV": 5.93, "electron_affinity_eV": 4.95, "ionisation_energy_hse06_eV": 6.94, "electron_affinity_hse06_eV": 4.66, "gap_at_face_eV": 0.81, "filled_surface_states_above_valence_top_eV": 0.17, "tensile_surface_stress_averaged_over_directions_N_per_m": 2.7, "outer_atoms_move_out_from_slab_middle_A": {"O": -0.04}, "moment_within_spheres_of_topmost_atoms_μB": {"V": {"least": 0.01, "greatest": 0.66}}, "their_moment_within_spheres_in_the_crystal_μB": {"V": {"least": 0.02, "greatest": 0.7}}}, "structure": {"cell": {"a": 5.045, "b": 6.643, "c": 7.137, "alpha": 105.61, "beta": 110.63, "gamma": 99.75}, "sites": [["In", "1a", 0, 0, 0], ["In", "1b", 0, 0, 0.5], ["V", "2i", 0.2652, 0.6351, 0.2247], ["V", "2i", 0.2727, 0.6261, 0.7238], ["O", "2i", 0.1616, 0.5759, 0.426], ["O", "2i", 0.1704, 0.5758, 0.9441], ["O", "2i", 0.1771, 0.8845, 0.7637], ["O", "2i", 0.2101, 0.89, 0.275], ["O", "2i", 0.3481, 0.2989, 0.1612], ["O", "2i", 0.3545, 0.3047, 0.6649]], "relaxed_in": "r²SCAN+U (U = 1 eV on V)", "starting_structure": "a calculated one from the Alexandria database", "slab": {"atoms": 216, "thickness_A": 19.3, "surface_cell": {"a": 9.0, "b": 14.27, "gamma": 89.9}}}, "ground_state": {"method": "r²SCAN+U", "program": "dft", "energy_above_hull_meV_per_atom": 34, "magnetic_order": "antiferromagnetic", "kind_of_order_is_decided_in_this_method": false}, "notes_on_the_results": {"notes": ["In HSE06 the crystal and the slab may have their open shells in different states, so its band edges are less sure.", "The remaining notes are on the crystal's structure and ground state.", "The crystal's relaxation began in space group C2/m with 9 atoms in the primitive cell, and didn't keep that symmetry.", "Against the structure on which the magnetic orders were first compared, the lowest one's relaxation shifts atoms by up to 0.09 Å."]}, "run_times": {"this_property": ["The learned potential PET-OMat, first guess at the structure, which DFT may not use (36 atoms): 15 s on 4 vCPUs (AMD EPYC).", "The learned potential PET-OMat, screening and relaxations of candidate slabs, 5 runs: from 10 s (at most 96 atoms) to 11 min (at most 200 atoms, 12 faces) on 16 vCPUs, summing to 22 min.", "r²SCAN+U relaxation in a fixed cell, 7 runs (spin-polarised): from 97 s (36 atoms, 80 k-points, 8 steps) to 8.5 min (72 atoms, 10 k-points, cell with vacuum, 22 steps) on 16 vCPUs (AMD EPYC), summing to 32 min.", "r²SCAN+U relaxation in a fixed cell (216 atoms, 6 k-points, spin-polarised, cell with vacuum, 8 steps): 17 min on 32 vCPUs (Intel Xeon).", "r²SCAN+U single point, 10 runs (spin-polarised): from 19 s (36 atoms, 108 k-points) to 7.2 min (216 atoms, 8 k-points, cell with vacuum) on 16 vCPUs (AMD EPYC), summing to 19 min.", "r²SCAN+U single point with band energies, 4 runs (spin-polarised): from 8 s (36 atoms, 24 k-points, bands at 1 k-point) to 43 min (216 atoms, 8 k-points, bands at 17 k-points, cell with vacuum) on 16 vCPUs, summing to 50 min.", "HSE06 single point with band energies (36 atoms, 24 k-points, bands at 6 k-points, spin-polarised): 94 s on 16 vCPUs (AMD EPYC).", "HSE06 single point, 2 runs (spin-polarised, cell with vacuum): 3.0 h (72 atoms, 8 k-points) and 5.8 h (144 atoms, 4 k-points) on 32 vCPUs (Intel Xeon).", "Together these used 324 vCPU-hours.", "These runs were for 3 cuts of its faces together."]}}